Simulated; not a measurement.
{"formula": "NaCuPd2F8", "space_group": "P-1", "property": "relaxed structure and formation energy", "method": {"name": "r²SCAN", "program": "dft", "known_error": "On oxides and halides in our tests, it missed measured formation enthalpies by 0.07 eV per atom and volumes by 1% on average. Its competing phases and elements may have used any of our builds. Put on one zero, their energies agreed within 0.13 meV per atom in nine of ten, but about one magnetic run in fifty ended in another state."}, "notes": ["A learned potential took the relaxation's first steps, and DFT finished it. No distortion of lower symmetry was looked for, except any that an order of spins or orbitals brings, so the crystal may be unstable against one.", "The hull is built from a list of measured and predicted phases of these elements, in the same method. Most of those were relaxed by a learned potential and then loosely by DFT, which in a few left the potential's cell as it was.", "In our tests the cohesive energies of 22 transition metals missed by 0.4 eV per atom on average, and a compound carries its elements' errors in proportion.", "A label such as F1 counts that element's sites, in the structure's order.", "The formation energy is relative to bcc Na, fcc Cu, fcc Pd (ferromagnetic in r²SCAN, unlike the real metal; the moments lower that metal by about 10 meV per Pd atom) and F₂ molecules.", "Our list of phases has no other structure of this formula, so none was compared.", "Its gap is called direct or indirect in the zone of the magnetic cell, which is twice as large as the crystal's primitive cell and folds its bands.", "r²SCAN can choose the wrong magnetic order, or give one to a crystal that really has none."], "caution": "Some of these results are doubtful; see the notes after them.", "values": {"formation_energy_eV_per_atom": -1.78, "energy_above_hull_meV_per_atom": 54, "cohesive_energy_eV_per_atom": 3.46, "band_gap_eV": 0.4, "gap_is_direct": false, "least_direct_gap_eV": 0.44, "density_g_per_cm3": 4.82, "volume_Å3_per_atom": 12.96, "magnetic_order": "antiferromagnetic", "kind_of_order_is_decided_in_this_method": true, "net_moment_μB_per_formula_unit": 0.0, "dimensions_of_bonding": 3, "is_polar": false, "nearest_neighbours_Å": {"Cu–F": 1.93, "Pd–F": 1.95, "Na–F": 2.2}, "neighbours": {"Na": "6 F (2 at 2.20, 2 at 2.25 and 2 at 2.33 Å) [NaF₆ octahedron, angles 71 to 109°]", "Cu": "6 F (2 at 1.93, 2 at 1.95 and 2 at 2.22 Å) [CuF₆ octahedron, uneven bonds, angles 78 to 102°]", "Pd": "6 F (4 at 1.95 to 2.01 and 2 at 2.40 to 2.50 Å)", "F1": "1 Cu at 1.95 Å, 1 Pd at 2.00 Å (Cu–F–Pd 129°) and 1 Na at 2.33 Å", "F2": "1 Pd at 1.95 Å, 1 Cu at 2.22 Å and 1 Na at 2.25 Å", "F3": "1 Cu at 1.93 Å and 2 Pd at 2.01 and 2.50 Å", "F4": "2 Pd at 1.95 and 2.40 Å and 1 Na at 2.20 Å"}, "shortest_distances_of_other_pairs_Å": {"Pd–Pd": 3.39, "Na–Cu": 3.49, "Cu–Pd": 3.56, "Na–Pd": 3.7}, "lowest_mixture_of_other_formulas": [{"formula": "PdF2", "space_group": "Pa-3", "share_of_atoms": 0.375, "formation_energy_eV_per_atom": -1.412, "structure_is_from": "the Materials Project"}, {"formula": "Na2PdF6", "space_group": "P321", "share_of_atoms": 0.375, "formation_energy_eV_per_atom": -2.256, "structure_is_from": "the Materials Project"}, {"formula": "CuF2", "space_group": "P2_1/c", "share_of_atoms": 0.25, "formation_energy_eV_per_atom": -1.833, "structure_is_from": "the Materials Project"}], "energy_above_that_mixture_meV_per_atom": 54}, "structure": {"cell": {"a": 4.673, "b": 4.806, "c": 6.971, "alpha": 84.02, "beta": 88.62, "gamma": 87.86}, "sites": [["Na", "1a", 0, 0, 0], ["Cu", "1b", 0, 0, 0.5], ["Pd", "2i", 0.4954, 0.4792, 0.2588], ["F", "2i", 0.1805, 0.8051, 0.7276], ["F", "2i", 0.1946, 0.7694, 0.2663], ["F", "2i", 0.3007, 0.265, 0.4848], ["F", "2i", 0.3305, 0.3166, 0.9682]], "relaxed_in": "r²SCAN", "before_relaxation": {"source": "a calculated one from the Alexandria database", "space_group": "C2/m", "cell": {"a": 7.022, "b": 6.715, "c": 6.887, "beta": 93.47}, "sites": [["Na", "2a", 0, 0, 0], ["Cu", "2c", 0, 0, 0.5], ["Pd", "4i", 0.494, 0, 0.741], ["F", "4i", 0.2953, 0, 0.511], ["F", "4i", 0.3249, 0, 0.0209], ["F", "8j", 0.0007, 0.1995, 0.2749]]}}, "notes_on_the_results": {"notes": ["The crystal's relaxation began in space group C2/m with 12 atoms in the primitive cell, and didn't keep that symmetry.", "Through its 6 F, Na shares edges with 2 Cu, and corners with 8 Pd. Through its 6 F, Cu shares edges with 2 Na, and corners with 8 Pd. Through its 6 F, Pd shares edges with 2 Pd, and corners with 4 Na and 4 Cu.", "The PdF₂ in the mixture lies 2 meV per atom below its usual form, which is in space group P4_2/mnm (COD 2310524).", "Without a U, the gap in r²SCAN of a compound with moments on an open d shell can be several times too narrow."]}, "run_times": {"relaxation_and_ground_state": ["The learned potential PET-MAD, first guess at the structure, which DFT may not use (12 atoms): 13 s on 4 vCPUs (Intel Xeon).", "r²SCAN single point, 2 runs (12 atoms): 14 s (192 k-points, light settings) and 29 s (64 k-points, spin-polarised) on 4 vCPUs (Intel Xeon).", "r²SCAN single point, 28 runs (spin-polarised): from 4 s (12 atoms, 192 k-points, light settings) to 86 s (48 atoms, 64 k-points, light settings) on 16 vCPUs, summing to 13 min.", "r²SCAN relaxation, 5 runs (spin-polarised): from 30 s (12 atoms, 120 k-points, 6 steps) to 5.0 min (24 atoms, 288 k-points, 6 steps) on 16 vCPUs (Intel Xeon), summing to 12 min.", "r²SCAN single point with band energies, 2 runs (24 atoms, 288 k-points, spin-polarised): 2.0 min (bands at 61 k-points) and 2.7 min (bands at 260 k-points) on 16 vCPUs (Intel Xeon).", "Together these used 7.8 vCPU-hours."]}}